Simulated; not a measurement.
{"formula": "PdGa", "space_group": "P2_13", "property": "sound speeds, the Debye temperature, and rough estimates of the thermal conductivity", "method": {"name": "Christoffel's equation for sound, starting from the crystal as relaxed in r²SCAN+D4", "program": "dft", "run_in": "r²SCAN+D4", "by_quantity": ["Debye temperature, longitudinal speed of sound, transverse speed of sound: r²SCAN+D4, from the elastic constants"], "in_general": "The elastic constants, from strained cells in the ground state's own method, give the speeds and the Debye temperature. Cahill's model gives the conductivity of a glass, and Slack's formula a rough one for the crystal, with no scattering calculated and the anharmonicity guessed from Poisson's ratio. In our test on 51 measured crystals, with r²SCAN's elastic constants, Slack's was typically off by a factor of 2.6, either way. The ground state's own program gives the stresses. Our own scripts fit the elastic constants to them, and apply the published formulas."}, "structure": {"cell": {"a": 4.887}, "sites": [["Pd", "4a", 0.3574, 0.3574, 0.3574], ["Ga", "4a", 0.6569, 0.6569, 0.6569]], "relaxed_in": "r²SCAN+D4", "starting_structure": "a measured one from the Crystallography Open Database"}, "values": {"longitudinal_sound_speed_of_a_polycrystal_in_km/s": 4.83, "shear_sound_speed_of_a_polycrystal_in_km/s": 2.42, "Debye_mean_of_the_sound_speeds_in_km/s": 2.72, "highest_sound_speed_in_any_direction_in_km/s": 4.89, "lowest_sound_speed_in_any_direction_in_km/s": 2.37, "acoustic_impedance_of_a_polycrystal_in_MRayl": 48.4, "Debye_temperature_from_the_elastic_constants_in_K": 331, "least_lattice_thermal_conductivity_at_300_K_by_Cahill's_model_in_W/(m_K)": 0.82, "lattice_thermal_conductivity_at_300_K_by_Slack's_formula_in_W/(m_K)": null}, "notes_on_the_results": {"notes": ["Sound, from the elastic constants by the DFT code's r²SCAN+D4: in a polycrystal 4.83 km/s lengthwise and 2.42 in shear, from a bulk modulus of 155 GPa, a shear modulus of 58.8 GPa and a density of 10.03 g/cm³. Its acoustic impedance is 48.4 MRayl.", "The three waves' speeds in km/s are 4.89, 2.37 and 2.37 along a. Over all directions they range from 2.37 to 4.89.", "Debye temperature: 331 K, from a mean speed of 2.72 km/s, which is over the single crystal's directions and weights the slowest waves most.", "Cahill's model gives 0.82 W/(m K) at 300 K for the conductivity that its lattice would have as a glass, which is roughly the least that it could have.", "In r²SCAN+D4 it is a metal, whose electrons carry and scatter heat, so Slack's estimate is left out.", "A scan of these strained cells with the program dftd4 found no sharp step in D4."]}, "run_times": {"this_calculation": ["r²SCAN+D4 relaxation in a fixed cell for the elastic constants, 3 runs (8 atoms, 14×14×14 k-mesh): from 61 s (3 steps) to 3.8 min (4 steps) on 16 vCPUs, summing to 7.9 min.", "dftd4, D4 dispersion coefficients under strain (8 atoms): 1 s on 4 vCPUs (AMD EPYC).", "Together these used 2.1 vCPU-hours."]}}